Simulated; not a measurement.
{"formula": "CaHf15O31", "space_group": "P1", "property": "electric field gradients and quadrupole couplings", "method": {"name": "r²SCAN", "program": "dft", "known_error": "In our tests on 74 crystals, 83 quadrupole couplings of various elements lay typically 10% from the measured ones, and within 25% four times in five, though small ones can be far off."}, "notes": ["The gradients are for atoms at rest. Vzz is the tensor's principal value of largest size. A coupling is the size of eQVzz/h, for the isotope's tabulated quadrupole moment Q (Stone, IAEA, INDC(NDS)-0833, 2021). A site's number counts its element's sites in the structure's order.", "Spin–orbit coupling is left out, which can move the gradients at and beside Hf. In our tests it moved some heavy elements' by next to nothing, and Bi's in Bi₂Se₃ by over half.", "The remaining notes are on the crystal's structure and ground state.", "The gap in r²SCAN is typically 20 to 30% too narrow, by our tests."], "caution": "Some of these results are doubtful; see the notes after them.", "structure": {"cell": {"a": 7.27, "b": 7.283, "c": 10.2, "alpha": 90.03, "beta": 89.8, "gamma": 87.51}, "sites": [["Ca", "1a", -0.0005, 0.0026, -0.0007], ["Hf", "1a", 0.0052, 0.0204, 0.5069], ["Hf", "1a", 0.0075, 0.475, 0.9989], ["Hf", "1a", 0.0206, 0.4995, 0.5058], ["Hf", "1a", 0.2188, 0.2338, 0.2519], ["Hf", "1a", 0.2217, 0.2328, 0.7524], ["Hf", "1a", 0.2372, 0.7185, 0.7538], ["Hf", "1a", 0.255, 0.7151, 0.2758], ["Hf", "1a", 0.4973, 0.5259, 0.0047], ["Hf", "1a", 0.5109, 0.5198, 0.5117], ["Hf", "1a", 0.5191, 0.008, 0.0076], ["Hf", "1a", 0.524, 0.0088, 0.5067], ["Hf", "1a", 0.7192, 0.7446, 0.7619], ["Hf", "1a", 0.7242, 0.7399, 0.2583], ["Hf", "1a", 0.7373, 0.2188, 0.7578], ["Hf", "1a", 0.7391, 0.2208, 0.2561], ["O", "1a", 0.0941, 0.7659, 0.5707], ["O", "1a", 0.1521, 0.9706, 0.3216], ["O", "1a", 0.1621, 0.972, 0.8036], ["O", "1a", 0.2259, 0.5037, 0.1301], ["O", "1a", 0.255, 0.4676, 0.6314], ["O", "1a", 0.2693, 0.4821, 0.8844], ["O", "1a", 0.2709, 0.0934, 0.5684], ["O", "1a", 0.2745, 0.0843, 0.084], ["O", "1a", 0.2815, 0.4808, 0.3847], ["O", "1a", 0.4616, 0.7498, 0.1364], ["O", "1a", 0.4693, 0.166, 0.8315], ["O", "1a", 0.4713, 0.1558, 0.3305], ["O", "1a", 0.4721, 0.7565, 0.635], ["O", "1a", 0.4765, 0.7752, 0.8856], ["O", "1a", 0.4876, 0.7741, 0.3874], ["O", "1a", 0.5791, 0.2832, 0.0836], ["O", "1a", 0.5883, 0.2703, 0.5816], ["O", "1a", 0.6588, 0.4747, 0.3324], ["O", "1a", 0.6607, 0.4768, 0.834], ["O", "1a", 0.7369, 0.9712, 0.1383], ["O", "1a", 0.7539, 0.9857, 0.8755], ["O", "1a", 0.7603, 0.9678, 0.6307], ["O", "1a", 0.7746, 0.5884, 0.5826], ["O", "1a", 0.776, 0.9866, 0.383], ["O", "1a", 0.7816, 0.6083, 0.0771], ["O", "1a", 0.9617, 0.2656, 0.1339], ["O", "1a", 0.9654, 0.2572, 0.6275], ["O", "1a", 0.9744, 0.6718, 0.8435], ["O", "1a", 0.9781, 0.6579, 0.3238], ["O", "1a", 0.9816, 0.2704, 0.872], ["O", "1a", 0.9896, 0.2719, 0.3807]], "relaxed_in": "r²SCAN", "starting_structure": "a calculated one from the Open Quantum Materials Database"}, "values": {"sites": {"Ca": {"Vzz_1e21_V_per_m2": 6.57, "asymmetry": 0.56, "isotope": "43Ca", "quadrupole_coupling_size_MHz": 6.48, "highest_NQR_line_MHz": 1.34}, "Hf1": {"Vzz_1e21_V_per_m2": 14.3, "asymmetry": 0.4, "isotope": "177Hf", "quadrupole_coupling_size_MHz": 1164, "highest_NQR_line_MHz": 245}, "Hf2": {"Vzz_1e21_V_per_m2": -22.0, "asymmetry": 0.92, "isotope": "177Hf", "quadrupole_coupling_size_MHz": 1790, "highest_NQR_line_MHz": 349}, "Hf3": {"Vzz_1e21_V_per_m2": 14.5, "asymmetry": 0.82, "isotope": "177Hf", "quadrupole_coupling_size_MHz": 1183, "highest_NQR_line_MHz": 235}, "Hf4": {"Vzz_1e21_V_per_m2": 20.6, "asymmetry": 0.5, "isotope": "177Hf", "quadrupole_coupling_size_MHz": 1675, "highest_NQR_line_MHz": 350}, "Hf5": {"Vzz_1e21_V_per_m2": 19.0, "asymmetry": 0.71, "isotope": "177Hf", "quadrupole_coupling_size_MHz": 1550, "highest_NQR_line_MHz": 314}, "Hf6": {"Vzz_1e21_V_per_m2": -19.7, "asymmetry": 0.9, "isotope": "177Hf", "quadrupole_coupling_size_MHz": 1604, "highest_NQR_line_MHz": 314}, "Hf7": {"Vzz_1e21_V_per_m2": 39.8, "asymmetry": 0.37, "isotope": "177Hf", "quadrupole_coupling_size_MHz": 3241, "highest_NQR_line_MHz": 685}, "Hf8": {"Vzz_1e21_V_per_m2": -19.5, "asymmetry": 0.7, "isotope": "177Hf", "quadrupole_coupling_size_MHz": 1585, "highest_NQR_line_MHz": 322}, "Hf9": {"Vzz_1e21_V_per_m2": 10.9, "asymmetry": 0.73, "isotope": "177Hf", "quadrupole_coupling_size_MHz": 887, "highest_NQR_line_MHz": 179}, "Hf10": {"Vzz_1e21_V_per_m2": -22.5, "asymmetry": 0.75, "isotope": "177Hf", "quadrupole_coupling_size_MHz": 1833, "highest_NQR_line_MHz": 369}, "Hf11": {"Vzz_1e21_V_per_m2": -14.5, "asymmetry": 0.83, "isotope": "177Hf", "quadrupole_coupling_size_MHz": 1185, "highest_NQR_line_MHz": 235}, "Hf12": {"Vzz_1e21_V_per_m2": 12.3, "asymmetry": 0.72, "isotope": "177Hf", "quadrupole_coupling_size_MHz": 1005, "highest_NQR_line_MHz": 203}, "Hf13": {"Vzz_1e21_V_per_m2": -14.5, "asymmetry": 0.33, "isotope": "177Hf", "quadrupole_coupling_size_MHz": 1184, "highest_NQR_line_MHz": 251}, "Hf14": {"Vzz_1e21_V_per_m2": 5.39, "asymmetry": 0.54, "isotope": "177Hf", "quadrupole_coupling_size_MHz": 439, "highest_NQR_line_MHz": 91.3}, "Hf15": {"Vzz_1e21_V_per_m2": 13.6, "asymmetry": 0.29, "isotope": "177Hf", "quadrupole_coupling_size_MHz": 1109, "highest_NQR_line_MHz": 236}, "O1": {"Vzz_1e21_V_per_m2": -2.62, "asymmetry": 0.69, "Vzz_axis": "at 72° to its shortest bond (to Hf)", "isotope": "17O", "quadrupole_coupling_size_MHz": 1.62, "highest_NQR_line_MHz": 0.452}, "O2": {"Vzz_1e21_V_per_m2": -2.99, "asymmetry": 0.3, "Vzz_axis": "at 76° to its shortest bond (to Hf)", "isotope": "17O", "quadrupole_coupling_size_MHz": 1.85, "highest_NQR_line_MHz": 0.545}, "O3": {"Vzz_1e21_V_per_m2": -1.99, "asymmetry": 0.71, "Vzz_axis": "at 67° to its shortest bond (to Hf)", "isotope": "17O", "quadrupole_coupling_size_MHz": 1.23, "highest_NQR_line_MHz": 0.342}, "O4": {"Vzz_1e21_V_per_m2": 2.65, "asymmetry": 0.62, "Vzz_axis": "at 68° to its shortest bond (to Hf)", "isotope": "17O", "quadrupole_coupling_size_MHz": 1.64, "highest_NQR_line_MHz": 0.462}, "O5": {"Vzz_1e21_V_per_m2": 2.91, "asymmetry": 0.07, "Vzz_axis": "at 77° to its shortest bond (to Hf)", "isotope": "17O", "quadrupole_coupling_size_MHz": 1.8, "highest_NQR_line_MHz": 0.54}, "O6": {"Vzz_1e21_V_per_m2": 1.86, "asymmetry": 0.37, "Vzz_axis": "at 62° to its shortest bond (to Hf)", "isotope": "17O", "quadrupole_coupling_size_MHz": 1.15, "highest_NQR_line_MHz": 0.336}, "O7": {"Vzz_1e21_V_per_m2": -3.4, "asymmetry": 0.49, "Vzz_axis": "at 86° to its shortest bond (to Hf)", "isotope": "17O", "quadrupole_coupling_size_MHz": 2.1, "highest_NQR_line_MHz": 0.605}, "O8": {"Vzz_1e21_V_per_m2": 2.06, "asymmetry": 0.84, "Vzz_axis": "towards a neighbouring Hf", "isotope": "17O", "quadrupole_coupling_size_MHz": 1.27, "highest_NQR_line_MHz": 0.345}, "O9": {"Vzz_1e21_V_per_m2": 2.42, "asymmetry": 0.38, "Vzz_axis": "at 53° to its shortest bond (to Hf)", "isotope": "17O", "quadrupole_coupling_size_MHz": 1.5, "highest_NQR_line_MHz": 0.437}, "O10": {"Vzz_1e21_V_per_m2": 1.84, "asymmetry": 0.62, "Vzz_axis": "at 80° to its shortest bond (to Hf)", "isotope": "17O", "quadrupole_coupling_size_MHz": 1.14, "highest_NQR_line_MHz": 0.321}, "O11": {"Vzz_1e21_V_per_m2": -3.17, "asymmetry": 0.82, "Vzz_axis": "at 74° to its shortest bond (to Hf)", "isotope": "17O", "quadrupole_coupling_size_MHz": 1.96, "highest_NQR_line_MHz": 0.534}, "O12": {"Vzz_1e21_V_per_m2": -3.1, "asymmetry": 0.54, "Vzz_axis": "at 81° to its shortest bond (to Hf)", "isotope": "17O", "quadrupole_coupling_size_MHz": 1.92, "highest_NQR_line_MHz": 0.547}, "O13": {"Vzz_1e21_V_per_m2": 2.54, "asymmetry": 0.09, "Vzz_axis": "at 76° to its shortest bond (to Hf)", "isotope": "17O", "quadrupole_coupling_size_MHz": 1.57, "highest_NQR_line_MHz": 0.471}, "O14": {"Vzz_1e21_V_per_m2": 2.24, "asymmetry": 0.57, "Vzz_axis": "at 75° to its shortest bond (to Hf)", "isotope": "17O", "quadrupole_coupling_size_MHz": 1.39, "highest_NQR_line_MHz": 0.394}, "O15": {"Vzz_1e21_V_per_m2": 2.4, "asymmetry": 0.28, "Vzz_axis": "at 27° to its shortest bond (to Hf)", "isotope": "17O", "quadrupole_coupling_size_MHz": 1.49, "highest_NQR_line_MHz": 0.439}, "O16": {"Vzz_1e21_V_per_m2": -2.04, "asymmetry": 0.8, "Vzz_axis": "at 86° to its shortest bond (to Hf)", "isotope": "17O", "quadrupole_coupling_size_MHz": 1.26, "highest_NQR_line_MHz": 0.346}, "O17": {"Vzz_1e21_V_per_m2": -2.9, "asymmetry": 0.51, "Vzz_axis": "at 80° to its shortest bond (to Hf)", "isotope": "17O", "quadrupole_coupling_size_MHz": 1.79, "highest_NQR_line_MHz": 0.514}, "O18": {"Vzz_1e21_V_per_m2": -3.19, "asymmetry": 0.67, "Vzz_axis": "at 84° to its shortest bond (to Hf)", "isotope": "17O", "quadrupole_coupling_size_MHz": 1.97, "highest_NQR_line_MHz": 0.552}, "O19": {"Vzz_1e21_V_per_m2": -2.57, "asymmetry": 0.45, "Vzz_axis": "at 88° to its shortest bond (to Hf)", "isotope": "17O", "quadrupole_coupling_size_MHz": 1.59, "highest_NQR_line_MHz": 0.46}, "O20": {"Vzz_1e21_V_per_m2": 1.99, "asymmetry": 0.39, "Vzz_axis": "at 36° to its shortest bond (to Hf)", "isotope": "17O", "quadrupole_coupling_size_MHz": 1.23, "highest_NQR_line_MHz": 0.359}, "O21": {"Vzz_1e21_V_per_m2": -3.5, "asymmetry": 0.76, "Vzz_axis": "at 70° to its shortest bond (to Hf)", "isotope": "17O", "quadrupole_coupling_size_MHz": 2.16, "highest_NQR_line_MHz": 0.596}, "O22": {"Vzz_1e21_V_per_m2": 2.33, "asymmetry": 0.47, "Vzz_axis": "at 76° to its shortest bond (to Hf)", "isotope": "17O", "quadrupole_coupling_size_MHz": 1.44, "highest_NQR_line_MHz": 0.415}, "O23": {"Vzz_1e21_V_per_m2": -3.14, "asymmetry": 0.62, "Vzz_axis": "at 81° to its shortest bond (to Hf)", "isotope": "17O", "quadrupole_coupling_size_MHz": 1.94, "highest_NQR_line_MHz": 0.548}, "O24": {"Vzz_1e21_V_per_m2": 2.48, "asymmetry": 0.27, "Vzz_axis": "at 75° to its shortest bond (to Hf)", "isotope": "17O", "quadrupole_coupling_size_MHz": 1.53, "highest_NQR_line_MHz": 0.453}, "O25": {"Vzz_1e21_V_per_m2": -3.68, "asymmetry": 0.46, "Vzz_axis": "at 68° to its shortest bond (to Hf)", "isotope": "17O", "quadrupole_coupling_size_MHz": 2.28, "highest_NQR_line_MHz": 0.657}, "O26": {"Vzz_1e21_V_per_m2": -2.6, "asymmetry": 0.42, "Vzz_axis": "at 69° to its shortest bond (to Hf)", "isotope": "17O", "quadrupole_coupling_size_MHz": 1.61, "highest_NQR_line_MHz": 0.467}, "O27": {"Vzz_1e21_V_per_m2": 2.2, "asymmetry": 0.46, "Vzz_axis": "at 48° to its shortest bond (to Hf)", "isotope": "17O", "quadrupole_coupling_size_MHz": 1.36, "highest_NQR_line_MHz": 0.393}, "O28": {"Vzz_1e21_V_per_m2": 2.84, "asymmetry": 0.91, "Vzz_axis": "at 51° to its shortest bond (to Hf)", "isotope": "17O", "quadrupole_coupling_size_MHz": 1.76, "highest_NQR_line_MHz": 0.472}, "O29": {"Vzz_1e21_V_per_m2": -4.58, "asymmetry": 0.55, "Vzz_axis": "at 85° to its shortest bond (to Hf)", "isotope": "17O", "quadrupole_coupling_size_MHz": 2.83, "highest_NQR_line_MHz": 0.808}, "O30": {"Vzz_1e21_V_per_m2": -2.59, "asymmetry": 0.69, "Vzz_axis": "at 71° to its shortest bond (to Hf)", "isotope": "17O", "quadrupole_coupling_size_MHz": 1.6, "highest_NQR_line_MHz": 0.447}, "O31": {"Vzz_1e21_V_per_m2": 1.9, "asymmetry": 0.54, "Vzz_axis": "at 77° to its shortest bond (to Hf)", "isotope": "17O", "quadrupole_coupling_size_MHz": 1.18, "highest_NQR_line_MHz": 0.336}}}, "ground_state": {"method": "r²SCAN", "program": "dft", "energy_above_hull_meV_per_atom": 60, "magnetic_order": "none"}, "notes_on_the_results": {"notes": ["By Löwdin's projections, O21's p orbital along the axis of Vzz holds 1.71 electrons, and the two across it 1.65 each on average; O25's p orbital along the axis of Vzz holds 1.73 electrons, and the two across it 1.64 each on average; O29's p orbital along the axis of Vzz holds 1.74 electrons, and the two across it 1.64 each on average. These counts move charge from anions to cations, so they compare only between sites with like neighbours, and to about 0.03 electron. In our tests an imbalance of under 0.2 electron followed the gradient poorly.", "Where the asymmetry is near 1, Vzz's sign and axis say little."]}, "run_times": {"this_property": ["r²SCAN single point with electric field gradients (47 atoms, 75 k-points): 49 s on 16 vCPUs (AMD EPYC).", "r²SCAN single point (47 atoms, 75 k-points): 3.6 min on 16 vCPUs (Intel Xeon).", "Together these used 71 vCPU-minutes."]}}